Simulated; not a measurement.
{"formula": "CsLiCN2", "space_group": "P2/c", "property": "point defect", "of": {"defect": "Li vacancy"}, "method": {"name": "HSE06 supercell at one k-point, with the atoms held where r²SCAN left them after a search in PBEsol, and corrected for its size", "program": "VASP 6.6.1, with our DFT code for the band gap and the permittivities, and pydefect 0.10.1 for the correction", "known_error": "This sort of defect wasn't checked systematically, but donors' levels deeper than 0.1 eV were 0.3 eV from measured ones on average, and anion vacancies' 0.5 eV; it binds localised holes less deeply than our study in r²SCAN, by up to 2 eV in the widest gaps."}, "notes": ["Charges from +1 to −1 were calculated, in a supercell of 60 atoms whose images lie 10.2 Å apart. There, at one mean-value k-point, away from Γ, VASP relaxed eight defect structures with PBEsol, and then, with r²SCAN, the best at each charge that the defect held. A relaxation stops, often at its first step in the second functional, once it is predicted to gain under 4 meV more in the first or 8 meV in the second, and that gain is counted. One that runs out of steps may have up to 50 meV left. The size correction (after Kumagai and Oba) uses a static permittivity of 9 to 49 by axis.", "The remaining notes are on the crystal's structure and ground state.", "The gap in r²SCAN is typically 20 to 30% too narrow, by our tests."], "caution": "Some of these results are doubtful; see the notes after them.", "structure": {"cell": {"a": 6.224, "b": 4.709, "c": 5.969, "beta": 112.86}, "sites": [["Cs", "2e", 0, 0.2414, 0.25], ["Li", "2f", 0.5, 0.9938, 0.25], ["C", "2b", 0.5, 0.5, 0], ["N", "4g", 0.377, 0.2849, 0.9515]], "relaxed_in": "r²SCAN", "starting_structure": "a calculated one from the Alexandria database"}, "values": {"host_band_gap_eV": 4.01, "stable_charges": [0, -1], "further_charges_may_be_stable": true, "transition_levels": [{"charges": "0/-1", "above_valence_band_eV": null, "below_conduction_band_eV": null}]}, "ground_state": {"method": "r²SCAN", "program": "our DFT code", "energy_above_hull_meV_per_atom": 51, "magnetic_order": "none"}, "notes_on_the_results": {"notes": ["VASP then ran HSE06 on two of the defect's structures and on the perfect cell, with the atoms held. Those are the states that were stable in r²SCAN or might become so, and the hybrid hasn't tested any other charge. The valence-band top is the perfect cell's highest level, moved by r²SCAN's step from its k-point to the true top, and the gap of 4.0 eV is HSE06's by our DFT code.", "As the Fermi level rises through the gap, the defect's charge goes from 0 to −1. (0/−1) isn't settled: at a charge of 0, the study in r²SCAN, with self-interaction taken out, traps its hole, and the hybrid binds it less than that study does, and by under 0.6 eV if at all, on a structure from that study. It isn't known whether the defect can turn positive.", "Counting from the valence-band top, the study from r²SCAN's energies, in the same gap, has (0/−1) at 0.87 eV. That study's energy at a charge of 0 isn't plain r²SCAN's, whose self-interaction tends to spread a carrier. The trapped hole's energy is taken from its orbital, as calculated in the same structure without that carrier.", "At a charge of −1, its 4 nearest N (at first 2.11 to 2.14 Å away) move about 0.3 Å outwards.", "With self-interaction taken out, the study in r²SCAN traps a hole 0.87 eV from the valence-band top, at a charge of 0. Methods can differ by half an eV or more on such a carrier, even on one structure.", "At a charge of −1 at least one starting structure didn't settle, or rearranged the whole cell, and is left out.", "These further numbers aren't settled. A state at a charge of 0 isn't counted, since a carrier is bound less than in r²SCAN with its self-interaction taken out. If it is counted, then by HSE06's own states, at 0 and −1, (0/−1) lies 0.23 eV above the valence-band top.", "No starting structure put a second hole into the first one's distortion, so a state with two may lie lower than any here, which would deepen its level or add one.", "HSE06 often makes so wide a gap too narrow, by a few tenths of an eV or, in the widest, by over 2 eV, so levels may lie further from one edge or both than is given, and one just inside the true gap may be missed."]}, "run_times": {"this_property": ["Our DFT code, r²SCAN single point (10 atoms, 60 k-points): 9 s on 4 vCPUs (Intel Xeon).", "Our DFT code, HSE06 single point with band energies (10 atoms, 36 k-points, bands at 5 k-points): 46 s on 16 vCPUs (Intel Xeon).", "Our DFT code, r²SCAN single point with band energies (10 atoms, 126 k-points, bands at 4 k-points): 10 s on 4 vCPUs (Intel Xeon).", "Our DFT code, r²SCAN DFPT Γ-point phonons, permittivity and Born charges with their ground state (10 atoms, 60 k-points, further k-points of its own for the field's response): 19 s on 16 vCPUs (Intel Xeon).", "pydefect, finite-size charge corrections, 15 runs: 2 to 4 s each on 4 vCPUs (AMD EPYC), summing to 45 s.", "Its runs, timed or not, include those on the perfect crystal, and the semilocal search for the defect's structures."]}}